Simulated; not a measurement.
{"material": "GaN with Sc on 16.7% of the cation sites, as a (0001) film at +1% biaxial strain", "series": ["GaN with n Sc on cation sites, in a cell of 48 formula units, as a film at +1% strain: the number n changes", "GaN with 8 Sc on cation sites, in a cell of 48 formula units, as a film: the strain changes", "GaN with 8 X on cation sites, in a cell of 48 formula units, as a film at +1% strain: the element X changes"], "method": "Plane-wave PAW DFT in our DFT code, with static nuclei, in a neutral periodic cell of 48 formula units, Ga40Sc8N48. Structures were searched with the learned potential PET-MAD, which also proposed the steps, and relaxed on r²SCAN+rVV10's forces at the k-point (¼, ¼, ¼). Values in r²SCAN, PBEsol and LDA are each relaxed again in that functional, on its own lattice, and HSE06's are single points on the r²SCAN+rVV10 structures. Energies, gaps and charges are taken on four k-points that include Γ, after a search for lower electronic states, which also tries spin in the main method, and in the others if the gap is narrow. A gap is between the last filled and the first empty level there, a defect's included. The smooth cutoff is centred at 570 eV, or 510 eV in HSE06. The film is a bulk cell with no surfaces, whose plane is held at this strain from the same composition's stress-free wurtzite phase (positive is tensile). Its height is free. The cations are in one fixed quasi-random arrangement. Coordinations are Hoppe's effective ones, with their weighted bond lengths. The dopants' and vacancies' sites aren't searched again in the reversed state, so it can differ in energy. Uniform reversal is a climbing elastic band on which the columns of atoms along c are held in step. The atoms are otherwise free. A barrier is its top over the starting state. That top wasn't tested for a second unstable direction, so a lower way may lie beside it. The polarisation is half the charge that a reversal moves along c, by Berry phases. Those phases, and the images' and the reversed state's energies, are at (¼, ¼, ¼). The steepest slope is the field along c at which the band's own path would run downhill throughout. Nothing is relaxed in a field, so it only estimates the intrinsic coercive field. Real films switch by nuclei and moving walls, at lower fields. The free path holds no atoms, and its barrier depends on the cell's size. It was searched with PET-MAD, on which its way between the saddles rests. The other methods have only the saddle that is highest in the main one.", "known_errors": ["The checks against measurements give mean differences, for r²SCAN+rVV10 unless another method is named. Our marks were set beforehand. A value's is in brackets, and changes between compositions or stresses have to be within 50% of their size, with 80% going the right way.", "The polarisation, against the remanent one of AlScN, AlBN, AlYN, AlGdN, GaScN and ZnMgO films: 7% off on 15 values (mark 10%); the changes are 37% off; 6 of 6 go the right way. This met our marks.", "The steepest slope of a uniform reversal's energy against its polarisation, in stress-free cells, against alloy films' coercive fields: 4.0 times as large on 9 values (mark 50%). This missed our marks. In clamped AlScN it's 6 times. Films switch by nuclei and moving walls.", "That slope's relative changes, against those of coercive fields: the changes are 39% off; 12 of 14 go the right way. This met our marks.", "Barriers have no measured values. Other dopants weren't checked, nor the effects of vacancies.", "VASP's r²SCAN+rVV10 differs by 1% on 6 barriers (of 228 meV per formula unit on average).", "In undoped crystals, on 24 barriers (of 409 meV per formula unit on average), the differences from the RPA are 3% for r²SCAN+rVV10, 4% for r²SCAN, 8% for PBEsol, 4% for LDA and 2% for HSE06.", "The free path is searched twice, the second time harder, and the lower sound one is kept. ", "Our DFT code warns that the Berry phases' mesh is coarse, but 2×2×4 k-points changed 7 polarisations by 0.2% at most.", "Another quasi-random arrangement of the dopants changed 12 uniform barriers by 4% on average, and 19 meV per formula unit at most."], "starting_state": {"r²SCAN+rVV10": {"a_A": 3.267, "c_A": 5.157, "c_over_a": 1.578, "mean_u": 0.3839, "least_and_most_buckling_of_a_column_A": [0.45, 0.64], "volume_per_cation_site_A3": 23.84, "by_element": {"Ga": {"coordination": 4.0, "bond_A": 1.96, "bader_charge_e": 1.65}, "Sc": {"coordination": 4.0, "bond_A": 2.079, "bader_charge_e": 1.9}, "N": {"coordination": 3.9, "bond_A": 1.975, "bader_charge_e": -1.69}}, "mean_stress_in_the_plane_GPa": 3.6}, "gap_eV": {"r²SCAN+rVV10": 2.56, "HSE06": 3.4}}, "uniform_reversal": {"by the layered hexagonal structure": {"motion": "Each buckled layer flattens, and buckles the other way.", "barrier_meV_per_formula_unit": {"r²SCAN+rVV10": 395.4, "r²SCAN": 396.3, "PBEsol": 373.2, "LDA": 388.1, "HSE06": 402.9}, "polarisation_uC_per_cm2": {"r²SCAN+rVV10": 121.8, "r²SCAN": 121.5, "PBEsol": 121.8, "LDA": 124.0}, "steepest_slope_as_a_field_there_and_back_MV_per_cm": {"r²SCAN+rVV10": [31.5, 31.7], "r²SCAN": [31.9, 32.1], "PBEsol": [29.7, 29.9], "LDA": [31.2, 31.4]}, "reversed_state's_energy_meV_per_formula_unit": {"r²SCAN+rVV10": 0.2, "r²SCAN": 0.2, "PBEsol": 0.1, "LDA": 0.2}, "r²SCAN+rVV10": {"anions'_mean_travel_against_the_cations_A": 1.198, "effective_charge_of_an_anion_over_that_travel_e": -3.03, "images": {"charge_switched_uC_per_cm2": [0.0, 6.4, 18.9, 36.7, 58.9, 87.1, 122.1, 157.6, 185.4, 206.5, 224.1, 237.0, 243.6], "energy_meV_per_formula_unit": [0.0, 13.1, 55.1, 128.9, 232.2, 341.8, 395.7, 339.7, 230.3, 131.3, 57.4, 13.6, 0.2], "largest_force_left_eV_per_A": 0.03}}, "top": {"r²SCAN+rVV10": {"a_A": 3.267, "c_A": 4.851, "c_over_a": 1.485, "mean_u": 0.5002, "least_and_most_buckling_of_a_column_A": [0.0, 0.0], "volume_per_cation_site_A3": 22.43, "by_element": {"Ga": {"coordination": 3.1, "bond_A": 1.874, "bader_charge_e": 1.69}, "Sc": {"coordination": 4.1, "bond_A": 2.055, "bader_charge_e": 1.89}, "N": {"coordination": 3.2, "bond_A": 1.895, "bader_charge_e": -1.73}}, "mean_stress_in_the_plane_GPa": -14.8}, "gap_eV": {"r²SCAN+rVV10": 2.29, "HSE06": 3.09}}}}, "lowest_free_path_found": {"search": "PET-MAD relaxed 10 paths, towards 1 reversed state. The one that was kept, by its r²SCAN+rVV10 top, began as the route by the layered hexagonal structure, taken by single columns. It has 20 high summits in PET-MAD, of which r²SCAN+rVV10 refined 1.", "barrier_meV_per_formula_unit": {"r²SCAN+rVV10": 99.1, "r²SCAN": 94.0, "PBEsol": 92.4, "LDA": 98.4, "HSE06": 92.2}, "r²SCAN+rVV10": {"barrier_eV_per_cell": 4.76, "barrier_over_the_lowest_uniform_one": 0.25, "columns_at_the_top": {"under a fifth of the way": 14, "on their way": 1, "over four fifths of the way": 9}}, "top": {"r²SCAN+rVV10": {"a_A": 3.267, "c_A": 5.228, "c_over_a": 1.6, "mean_u": 0.4761, "least_and_most_buckling_of_a_column_A": [-0.68, 0.66], "volume_per_cation_site_A3": 24.16, "by_element": {"Ga": {"coordination": 3.9, "bond_A": 1.951, "bader_charge_e": 1.66}, "Sc": {"coordination": 4.0, "bond_A": 2.074, "bader_charge_e": 1.9}, "N": {"coordination": 3.9, "bond_A": 1.967, "bader_charge_e": -1.7}}, "mean_stress_in_the_plane_GPa": 1.6}, "gap_eV": {"r²SCAN+rVV10": 2.34, "HSE06": 3.17}}}, "changes": {"from": "GaN with Sc on 16.7% of the cation sites, as a (0001) film at 0% biaxial strain", "the barrier to uniform reversal by the layered hexagonal structure, in meV per formula unit": {"r²SCAN+rVV10": -53.6, "r²SCAN": -49.6, "PBEsol": -51.7, "LDA": -55.5, "HSE06": -50.5, "methods_agree_on_the_sign": "yes"}, "the barrier on the lowest free path found, in meV per formula unit": {"r²SCAN+rVV10": -5.5, "r²SCAN": -4.9, "PBEsol": -5.1, "LDA": -5.7, "HSE06": -4.5, "methods_agree_on_the_sign": "yes"}, "the polarisation that reverses by the layered hexagonal structure, in μC/cm²": {"r²SCAN+rVV10": -4.4, "r²SCAN": -4.2, "PBEsol": -4.3, "LDA": -4.5, "methods_agree_on_the_sign": "yes"}}, "r²SCAN+rVV10_structure_at_the_top_by_the_layered_hexagonal_structure": {"cell_A": [[9.802, 0.0, 0.0], [0.0, 11.318, 0.0], [0.0, 0.0, 9.703]], "fractional_positions": {"Ga": "0.0033 0.0011 0.9693; 0.1659 0.2489 0.9675; 0.0000 0.1642 0.2187; 0.1662 0.4120 0.2284; 0.9931 0.9999 0.4721; 0.1591 0.2475 0.4741; 0.9956 0.1685 0.7230; 0.1610 0.4125 0.7128; 0.0049 0.5001 0.9756; 0.1657 0.7535 0.9673; 0.0060 0.6717 0.2188; 0.1647 0.9217 0.2255; 0.9948 0.5011 0.4665; 0.1617 0.7511 0.4737; 0.9978 0.6656 0.7230; 0.1609 0.9204 0.7156; 0.3293 0.0007 0.9696; 0.4966 0.2507 0.9629; 0.3304 0.1690 0.2251; 0.4968 0.4057 0.2245; 0.5052 0.2466 0.4807; 0.3297 0.1630 0.7176; 0.3307 0.4961 0.9676; 0.4987 0.7494 0.9723; 0.4982 0.9247 0.2205; 0.5046 0.7518 0.4695; 0.5035 0.9195 0.7206; 0.8350 0.2545 0.9747; 0.6654 0.1638 0.2140; 0.6728 0.9992 0.4714; 0.8317 0.2490 0.4667; 0.6713 0.1647 0.7280; 0.8371 0.4194 0.7229; 0.6659 0.5005 0.9757; 0.8384 0.7466 0.9758; 0.8372 0.9190 0.2131; 0.6700 0.4999 0.4677; 0.8352 0.7508 0.4657; 0.6746 0.6712 0.7223; 0.8363 0.9154 0.7282", "Sc": "0.3332 0.0007 0.4721; 0.5061 0.4137 0.7209; 0.3308 0.6657 0.2193; 0.3314 0.4943 0.4725; 0.3326 0.6704 0.7212; 0.6670 0.9997 0.9700; 0.8351 0.4154 0.2192; 0.6665 0.6696 0.2201", "N": "0.0007 0.0022 0.2178; 0.1631 0.2477 0.2171; 0.9959 0.1642 0.4747; 0.1505 0.4102 0.4711; 0.9969 0.0037 0.7238; 0.1643 0.2469 0.7248; 0.9978 0.1677 0.9672; 0.1678 0.4143 0.9704; 0.0124 0.5079 0.2184; 0.1628 0.7600 0.2153; 0.9992 0.6650 0.4740; 0.1537 0.9144 0.4721; 0.0007 0.4999 0.7239; 0.1560 0.7568 0.7258; 0.0032 0.6649 0.9679; 0.1673 0.9189 0.9692; 0.3311 0.0041 0.2329; 0.4993 0.2432 0.2190; 0.3317 0.1791 0.4727; 0.5137 0.4107 0.4867; 0.3318 0.9969 0.7089; 0.5000 0.2357 0.7245; 0.3319 0.1654 0.9702; 0.4977 0.4178 0.9586; 0.3343 0.4863 0.2366; 0.4965 0.7634 0.2185; 0.3331 0.6758 0.4713; 0.5127 0.9151 0.4745; 0.3242 0.4946 0.7040; 0.5128 0.7547 0.7235; 0.3317 0.6626 0.9698; 0.4879 0.9135 0.9667; 0.6680 0.9991 0.2083; 0.8329 0.2393 0.2234; 0.6685 0.1628 0.4721; 0.8326 0.4157 0.4597; 0.6716 0.9997 0.7333; 0.8318 0.2547 0.7183; 0.6674 0.1781 0.9702; 0.8361 0.4200 0.9825; 0.6526 0.4930 0.2145; 0.8447 0.7553 0.2243; 0.6687 0.6651 0.4609; 0.8326 0.9153 0.4692; 0.6802 0.5086 0.7289; 0.8368 0.7521 0.7174; 0.6679 0.6685 0.9815; 0.8447 0.9104 0.9724"}}, "run_times": ["one route's r²SCAN+rVV10 relaxations and elastic bands in our DFT code, with starts and steps from PET-MAD (96 atoms): 465 s on 8 vCPUs (AMD EPYC).", "a search for paths with PET-MAD, and its r²SCAN+rVV10 saddles in our DFT code, 2 runs (96 atoms): 1,938 to 8,911 s each on 16 vCPUs (Intel Xeon).", "r²SCAN+rVV10 single points in our DFT code, with a search for lower electronic states and Bader charges (96 atoms): 951 s on 8 vCPUs (Intel Xeon).", "the phases, bands and saddle relaxed again in r²SCAN, in our DFT code, with steps from PET-MAD (96 atoms): 583 s on 8 vCPUs (AMD EPYC).", "r²SCAN single points in our DFT code, with a search for lower electronic states (96 atoms): 418 s on 8 vCPUs (Intel Xeon).", "the phases, bands and saddle relaxed again in PBEsol, in our DFT code, with steps from PET-MAD (96 atoms): 720 s on 8 vCPUs (Intel Xeon).", "PBEsol single points in our DFT code, with a search for lower electronic states (96 atoms): 107 s on 8 vCPUs (Intel Xeon).", "the phases, bands and saddle relaxed again in LDA, in our DFT code, with steps from PET-MAD (96 atoms): 489 s on 8 vCPUs (AMD EPYC).", "LDA single points in our DFT code, with a search for lower electronic states (96 atoms): 438 s on 8 vCPUs (Intel Xeon).", "HSE06 single points in our DFT code, with a search for lower electronic states (96 atoms): 1,110 s on 16 vCPUs (AMD EPYC).", "r²SCAN+rVV10 single points in our DFT code, with a search for lower electronic states and Berry phases (96 atoms): 256 s on 16 vCPUs (AMD EPYC).", "r²SCAN single points in our DFT code, with a search for lower electronic states and Berry phases (96 atoms): 558 s on 8 vCPUs (AMD EPYC).", "PBEsol single points in our DFT code, with a search for lower electronic states and Berry phases (96 atoms): 368 s on 8 vCPUs (Intel Xeon).", "LDA single points in our DFT code, with a search for lower electronic states and Berry phases (96 atoms): 229 s on 8 vCPUs (Intel Xeon)."]}